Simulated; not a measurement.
{"formula": "Zr3Ni4Ge4", "space_group": "Immm", "property": "optical response and colour of a metal", "method": {"name": "r²SCAN", "program": "dft", "known_error": "In our tests on 21 metals, its reflectance near 633 nm missed the measured one by 4 percentage points in the median, but by 19 to 28 in copper, TiN and AuAl₂, and in an earlier test by 38 in VN."}, "notes": ["The spectrum is that of independent particles, without local fields or spin–orbit coupling. The free electrons' damping isn't calculated, but taken as 0.1 eV. The transitions between bands are smeared by 0.1 eV, and their lifetimes, which would smooth peaks and dips, are left out.", "A reflectance is a flat surface's at normal incidence, and the colour is that of its mirror reflection in daylight. They and ε are means over polarisations. The film is free-standing and has that mean ε, and the sunlight is AM1.5G. The sphere is far smaller than the wavelength, and a value for a range is a mean over photon energy.", "The lowest plasmon is taken as the first energy at which ε₁ rises through zero with an ε₂ under 2, or under 5 if that zero is sharp. The strongest peak of energy loss can lie far higher. Over 8 eV ε₁ often grazes zero, so the plasmon can be many eV wide, and another zero could have counted. Its energy hasn't been tested against measurement."], "values": {"unscreened_plasma_energy_of_free_electrons_eV": 1.95, "least_unscreened_plasma_energy_over_polarisations_eV": 1.07, "polarisation_of_plasmon_and_onset": "along a", "lowest_plasmon_eV": 18.39, "interband_onset_eV": null, "reflectance_percent": {"450 nm": 49, "550 nm": 50, "633 nm": 50, "650 nm": 51}, "permittivity_at_633_nm": {"ε1": 5.8, "ε2": 20}, "interband_ε2": {"0.5 eV": 49, "0.75 eV": 33, "1 eV": 30, "1.25 eV": 30, "1.5 eV": 25, "2 eV": 20, "3 eV": 14, "5 eV": 12}, "colour_CIELAB": {"L*": 76, "a*": 0, "b*": 1, "C*": 1}, "sunlight_absorbed_by_an_opaque_piece_percent": 48, "daylight_through_a_10_nm_film_percent": 23, "width_of_hyperbolic_range_eV": 0.0, "absorption_of_a_small_sphere_in_water_um2_per_um3": {"400 to 700 nm": 13, "700 to 1350 nm": 4.5}, "mean_interband_ε2_from_800_to_2500_nm": 32}, "structure": {"cell": {"a": 3.92, "b": 6.5, "c": 12.926}, "sites": [["Zr", "2a", 0, 0, 0], ["Zr", "4j", 0.5, 0, 0.3719], ["Ni", "8l", 0, 0.3009, 0.3226], ["Ge", "4h", 0, 0.1994, 0.5], ["Ge", "4i", 0, 0, 0.2133]], "relaxed_in": "r²SCAN", "starting_structure": "a calculated one from the Materials Cloud three-dimensional crystals database, as copied in the data set Massive Atomic Diversity"}, "ground_state": {"method": "r²SCAN", "program": "dft", "energy_above_hull_meV_per_atom": 0, "magnetic_order": "none"}, "notes_on_the_results": {"notes": ["The free electrons' plasma energy is 1.95 eV (2.4 along a, 2.1 along b and 1.1 along c). The plasmon is given for light polarised along a, where the crystal conducts best. That polarisation's ε₁ first rises through zero at 0.36 eV, but with an ε₂ of 53 that is too damped to count as a plasmon. The lowest zero that is sharp, or has little loss, is the plasmon at 18.39 eV.", "For light polarised along a, the ε₂ of the transitions between bands is already over 1 at 0.3 eV, the lowest energy that is looked at, so no onset is given. A clear window, in which it stays under 1 just above the plasmon, is looked for only where the plasmon lies under 5 eV.", "At 633 nm, depending on the polarisation, it reflects 50% along a, 53% along b and 48% along c, a contrast of 4 points by the unrounded values.", "The absorption of a small sphere of it in water has no strong, clear peak between 0.5 and 5 eV, but rises to 42 μm² per μm³ by 5 eV. The sphere's plasmon needs ε₁ near −3.5 and a small ε₂.", "From 3.91 eV to 4.45 eV, ε₁ is negative for one polarisation and positive for another, and that is the widest of several such stretches. But to count as hyperbolic it has to be larger in size than ε₂ in both, and no such range is 0.05 eV wide. Within that stretch it comes nearest at 4.08 eV, where ε is 1.5 + 12i along a, 3.3 + 12i along b and −0.78 + 13i along c."]}, "run_times": {"this_property": ["r²SCAN single point with independent-particle optics (11 atoms, 432 k-points, 86 empty bands): 36 min on 4 vCPUs (AMD EPYC)."]}}